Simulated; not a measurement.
{"series": "H2O* → OH* + H* on Ir(111)", "what_changes": "the layer that covers the face", "about": "These values are gathered from the members' own records, and the series may have further members that aren't given here. A pair of members is compared in the methods that have both. The methods disagree on it if two put it in opposite orders, each by more than any stated margin, and it's otherwise too close to tell if one is within that margin. Signs are counted likewise. A percentage is null where the mean size is within the margin. Agreement between methods doesn't show that they're right.", "quantities": [{"quantity": "the top above the free molecule, in eV", "methods_and_checks": ["Plane-wave PAW DFT. rev-vdW-DF2 made the structures and vibrations, from starts that learned potentials proposed, and r²SCAN+rVV10, optB88-vdW and RPBE are single points on those structures. optB88-vdW is close kin to rev-vdW-DF2, so their agreement shows little. RPBE has no dispersion, so it binds large fragments too weakly, to the slab and to each other. A star marks what is adsorbed. Energies are electronic, with no zero-point energy unless they say so. PET-MAD ran with D3 dispersion. A covered cell keeps its whole layer, and no barrier to getting through that is counted. Against 15 barriers of small molecules on Ru, Rh, Ir and NiAl, derived from measurements (three are those of functionals that match molecular beams, one of them RPBE), the mean absolute error was 0.41 eV (46% of the mean size) in rev-vdW-DF2, 0.50 (55%) in r²SCAN+rVV10, 0.35 (39%) in optB88-vdW and 0.16 (18%) in RPBE. On average rev-vdW-DF2 put the 7 from the gas 0.56 eV (77%) too low, the 5 splittings on the surface 0.29 eV (31%) too low and the 3 recombinations 0.28 eV (22%) too high. In rev-vdW-DF2, 29 differences between them of over 0.2 eV (0.87 on average) were 58% off, and 86% had the right sign. So rev-vdW-DF2 missed our pass mark (0.2 eV and 25%, with differences under 50% off and 85% right in sign). RPBE met it. Trends between faces are barely tested. No measured case had a halogen, a precursor or a large ligand, or was on Mo or a silicide. That check is of clean faces. Among spectators only two values were checked, water's binding among O on Ru and CO's barrier to burning among O on Rh (with 0.44 of a layer, against the measured 0.5), and the mean absolute error was 0.18 eV (20% of the mean size) in rev-vdW-DF2, 0.33 (37%) in r²SCAN+rVV10, 0.18 (21%) in optB88-vdW and 0.27 (30%) in RPBE. These are too few for a pass."], "members": [{"member": "none", "rev-vdW-DF2": 0.26, "r²SCAN+rVV10": 0.16, "optB88-vdW": 0.28, "RPBE": 0.79}, {"member": "(Cp)*, 3 in the cell, or 1.9 a nm² (Cp is cyclopentadienyl, C5H5)", "note": "Its own record lists doubts. ", "r²SCAN+rVV10": 0.25, "RPBE": 0.79}, {"member": "(EtCp)*, 3 in the cell, or 1.9 a nm² (EtCp is ethylcyclopentadienyl, C7H9)", "rev-vdW-DF2": 0.22, "r²SCAN+rVV10": 0.11, "optB88-vdW": 0.22, "RPBE": 1.01}, {"member": "(MeCp)*, 3 in the cell, or 1.9 a nm² (MeCp is methylcyclopentadienyl, C6H7)", "note": "Its own record lists doubts.", "rev-vdW-DF2": 0.27, "r²SCAN+rVV10": 0.17, "optB88-vdW": 0.28, "RPBE": 0.87}, {"member": "hfac*, 3 in the cell, or 1.9 a nm² (hfac is hexafluoroacetylacetonate, C5HO2F6)", "note": "Its own record lists doubts. ", "rev-vdW-DF2": 0.18, "r²SCAN+rVV10": -0.03, "optB88-vdW": 0.23, "RPBE": 1.14}, {"member": "Me-amd*, 4 in the cell, or 2.5 a nm² (Me-amd is N,N'-dimethylacetamidinate, C4H9N2)", "rev-vdW-DF2": 0.24, "r²SCAN+rVV10": 0.15, "optB88-vdW": 0.24, "RPBE": 0.74}, {"member": "CH2CHCH2*, 3 in the cell, or 2.9 a nm²", "note": "Its own record lists doubts.", "rev-vdW-DF2": 0.25, "r²SCAN+rVV10": 0.11, "optB88-vdW": 0.28, "RPBE": 0.99}, {"member": "PF3*, 3 in the cell, or 2.9 a nm²", "note": "Its own record lists doubts.", "rev-vdW-DF2": 0.28, "r²SCAN+rVV10": 0.16, "optB88-vdW": 0.27, "RPBE": 0.91}, {"member": "acac*, 5 in the cell, or 3.1 a nm² (acac is acetylacetonate, C5H7O2)", "note": "Its own record lists doubts. ", "rev-vdW-DF2": 0.04, "r²SCAN+rVV10": -0.13, "optB88-vdW": -0.04, "RPBE": 0.64}, {"member": "O*, 6 in the cell, or 5.8 a nm²", "note": "Its own record lists doubts.", "rev-vdW-DF2": 0.28, "r²SCAN+rVV10": 0.16, "optB88-vdW": 0.29, "RPBE": 0.84}, {"member": "CO*, 8 in the cell, or 7.8 a nm²", "note": "Its own record lists doubts. ", "rev-vdW-DF2": 0.58, "r²SCAN+rVV10": 0.44, "optB88-vdW": 0.6, "RPBE": 1.39}, {"member": "Cl*, 8 in the cell, or 7.8 a nm²", "note": "Its own record lists doubts. ", "rev-vdW-DF2": 0.69, "r²SCAN+rVV10": 0.61, "optB88-vdW": 0.67, "RPBE": 1.42}, {"member": "O*, 10 in the cell, or 9.7 a nm²", "note": "Its own record lists doubts. ", "rev-vdW-DF2": 0.93, "r²SCAN+rVV10": 0.78, "optB88-vdW": 0.98, "RPBE": 1.55}, {"member": "F*, 14 in the cell, or 13.6 a nm²", "note": "Its own record lists doubts.", "rev-vdW-DF2": -0.07, "r²SCAN+rVV10": -0.2, "optB88-vdW": -0.04, "RPBE": 0.76}]}]}